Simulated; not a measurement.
{"material": "amorphous SiO₂/largely crystalline HfO₂ with an oxide layer of 75% La and 25% Rb", "family": "dipole layers between amorphous silica and largely crystalline hafnia", "design": {"dopant": "Rb", "codopant": "La", "share": 75}, "added_cations_1e14_per_cm2": {"La": 5.44, "Rb": 1.81}, "method": "Learned potentials made this structure. NEP89 quenched the two films, and PET-MAD relaxed them, and then, with every mass set to 25 u, melted the middle of the stack at 5000 K, held it at 3200 K for 4.5 ps, cooled it to 1400 K in 9 ps and then to 100 K, and relaxed it. r²SCAN at 500 eV (PAW, Γ point, dipole correction) then relaxed it for up to 12 steps, towards 0.12 eV/Å. Atoms tagged 0 stayed where the potentials put them, and those tagged 2 moved as one body. The undoped stacks' and crystalline oxides' values were calculated beforehand in the DFT code, with the same PAW files. A threshold shift is the vacuum step of a blank, which is the same stack with a layer of HfO₂, less this stack's.", "check_against_measurements": "This method missed its check: for six elements, differences between mean shifts were 0.32 V off, where 0.25 was allowed and predicting no change gives 0.44. That supports a large change's direction, and not its size. The other quantities are unchecked. No measured shift was compared for Rb.", "limits": "There is no silicon channel, gate metal or fixed charge, and the layer was put at the interface by hand. The potentials have no explicit long-range electrostatics. PET-MAD's energies favour large dipoles more than r²SCAN's do, so it probably exaggerates differences between layers. The slab's free faces can set its gap. The melt's height is fixed by an assumed volume for each oxide, which the added thickness mostly repeats.", "note": "This is one small glass. Its step scatters from glass to glass by 0.6 to 1.2 V, depending on the layer, so only the mean of many is a prediction. A state's shares are as the DFT code divides it among the atoms, and another division would give other shares.", "zero_of_the_shifts": "The blank only adds HfO₂ to HfO₂, which should shift nothing, yet its vacuum step lies 0.26 ± 0.05 V from that of the stack with no layer, for an unknown cause. So the zero of these shifts is unsure by about that much, and those from the blank were mostly more negative than the measured ones.", "threshold_shift_of_all_cells_V": {"mean": -1.153, "standard_error": 0.085, "cells": 126, "mean_from_the_stack_with_no_layer": -0.885}, "r2SCAN": {"vacuum_step_hafnia_less_silica_eV": -0.465, "slab_gap_eV": 4.226, "highest_filled_state_shares": {"Si": 0.0, "O": 0.95, "Hf": 0.05, "La": 0.0, "Rb": 0.0}, "lowest_empty_state_shares": {"Si": 0.1, "O": 0.46, "Hf": 0.03, "La": 0.38, "Rb": 0.03}, "threshold_shift_V": -1.319, "largest_force_left_eV_per_angstrom": 0.058, "dopants": {"La": {"effective_coordination_number": 5.44, "oxygen_bond_angstrom": 2.421, "share_of_its_oxygens_on_Si": 0.52, "share_of_its_oxygens_on_Hf": 0.66}, "Rb": {"effective_coordination_number": 6.49, "oxygen_bond_angstrom": 3.049, "share_of_its_oxygens_on_Si": 0.65, "share_of_its_oxygens_on_Hf": 0.35}}, "Si_O_Si_bridges": 41, "oxygens_on_one_Si": 15, "O_O_bonds": 0}, "structure_from_the_learned_potentials": {"cell_angstrom": [10.5, 10.5, 30.0], "elements": "Si Si Si O O Si O Si O O O O O Si O Si O Si O O O Si O O Si O O O O O Si Si Si O Si Si O Si O O O O Si O Si O O O O O Si Si O O O Si Si O O O Si O O Si O O O O O O O O O O Hf O Hf Hf Hf O O Hf O O O O O O Hf Hf O Hf Hf O O Hf Hf O O Hf Hf Hf O O O Hf O Hf O Hf Hf O O O O O Hf O O Hf O O O O O O O O O O Hf O O O O O Hf O O Hf O O O Hf La O La La Rb O La O La O O O Rb O La O O O", "tags": "011111111000010101011101111100100011001111100111110000000001000010010111211122221121122112212122121221212111221211121122111121211211222121222221111111111111111111", "positions_angstrom": [[6.223, 4.49, 6.772], [6.255, 4.43, 9.868], [8.412, 2.328, 10.641], [6.762, 4.062, 14.534], [0.087, 8.557, 17.096], [1.288, 5.484, 11.066], [1.003, 4.93, 9.56], [0.715, 7.817, 15.844], [0.111, 5.36, 12.126], [4.187, 0.811, 6.121], [7.568, 8.087, 6.223], [6.368, 3.982, 8.3], [7.666, 4.291, 6.024], [4.113, 9.472, 11.369], [9.73, 7.758, 7.704], [6.486, 3.028, 15.82], [4.166, 2.169, 8.316], [9.254, 0.924, 13.409], [9.373, 4.705, 7.958], [8.515, 1.642, 9.092], [7.294, 0.806, 10.892], [1.253, 0.229, 14.74], [4.89, 8.663, 6.576], [10.258, 8.73, 11.388], [8.781, 8.559, 12.18], [4.924, 8.239, 10.685], [6.602, 5.967, 10.306], [8.904, 2.062, 12.264], [3.679, 10.112, 8.415], [10.27, 10.38, 7.432], [7.594, 0.326, 9.345], [9.988, 9.17, 8.446], [6.169, 7.696, 7.032], [6.127, 0.39, 8.597], [6.378, 7.579, 10.236], [4.109, 4.347, 11.844], [9.416, 6.224, 5.675], [9.2, 7.764, 6.169], [9.728, 3.313, 10.31], [4.376, 2.941, 12.611], [0.373, 0.694, 13.444], [1.729, 7.025, 10.789], [1.207, 8.532, 10.633], [8.571, 9.499, 9.123], [10.389, 3.931, 8.971], [7.517, 8.304, 11.138], [10.384, 6.5, 15.316], [7.177, 3.433, 10.788], [2.527, 4.595, 11.63], [8.543, 10.011, 12.955], [9.216, 4.729, 6.328], [3.746, 9.859, 6.795], [6.428, 7.874, 8.656], [5.076, 3.48, 6.166], [2.205, 9.547, 6.254], [0.645, 10.102, 6.099], [0.906, 2.618, 6.429], [0.977, 9.071, 9.066], [0.717, 1.18, 5.627], [4.726, 4.22, 10.341], [3.995, 2.358, 6.695], [5.842, 6.102, 6.734], [2.51, 2.918, 6.303], [4.596, 0.791, 9.078], [4.411, 0.52, 10.678], [0.59, 2.769, 8.049], [10.373, 3.712, 5.752], [2.473, 9.388, 11.259], [10.183, 8.895, 5.403], [8.728, 7.372, 13.226], [7.742, 2.983, 16.808], [4.77, 5.537, 12.717], [9.791, 4.627, 22.774], [4.806, 3.052, 20.154], [1.438, 4.999, 15.766], [5.156, 6.85, 15.375], [1.042, 0.492, 23.067], [6.29, 8.4, 24.164], [2.786, 3.154, 24.167], [6.29, 9.874, 22.775], [7.748, 2.991, 19.811], [9.699, 2.42, 16.559], [6.29, 1.902, 22.582], [10.069, 3.844, 20.206], [8.025, 8.357, 20.218], [4.538, 1.857, 24.54], [1.04, 1.862, 24.54], [4.555, 0.541, 20.891], [6.317, 1.692, 20.362], [9.79, 3.156, 24.167], [2.792, 9.877, 22.781], [9.687, 7.387, 20.543], [6.287, 3.153, 24.166], [3.002, 9.085, 19.53], [1.04, 7.11, 24.54], [9.793, 8.405, 24.168], [4.617, 9.967, 18.736], [2.791, 1.904, 22.581], [9.888, 1.418, 18.408], [4.54, 0.49, 23.066], [4.538, 5.739, 23.06], [9.628, 1.926, 20.386], [6.293, 7.151, 22.578], [2.811, 0.547, 14.508], [8.036, 1.858, 24.538], [4.92, 5.104, 14.661], [5.777, 1.68, 15.229], [2.987, 1.969, 20.445], [8.041, 7.108, 24.533], [1.04, 5.744, 23.064], [6.445, 7.117, 20.348], [1.036, 4.304, 24.593], [8.102, 5.813, 20.93], [6.078, 0.808, 18.638], [5.174, 3.812, 16.502], [4.539, 4.299, 24.588], [8.409, 4.708, 19.087], [1.003, 6.031, 20.96], [9.796, 1.907, 22.583], [2.791, 8.403, 24.166], [2.335, 3.727, 19.96], [4.108, 9.959, 16.784], [0.731, 8.574, 20.336], [8.086, 0.729, 20.983], [8.039, 4.3, 24.589], [9.798, 6.269, 18.901], [9.793, 9.877, 22.78], [4.483, 6.314, 20.81], [9.941, 4.143, 17.659], [6.289, 4.624, 22.774], [2.548, 7.403, 20.471], [5.602, 8.296, 18.989], [4.542, 7.106, 24.533], [2.789, 7.154, 22.58], [9.801, 7.156, 22.581], [2.468, 6.288, 18.846], [8.039, 5.739, 23.062], [2.171, 7.05, 15.975], [2.787, 4.627, 22.778], [8.04, 0.489, 23.067], [4.542, 9.547, 24.591], [8.039, 9.549, 24.592], [1.042, 9.553, 24.597], [0.956, 4.856, 19.08], [9.079, 5.206, 13.696], [3.02, 1.16, 18.579], [3.496, 1.871, 16.354], [5.881, 1.332, 12.864], [1.699, 1.862, 11.266], [2.115, 4.099, 17.371], [1.034, 10.105, 18.583], [3.032, 4.455, 14.789], [3.812, 8.655, 15.003], [0.029, 3.718, 15.099], [1.147, 9.067, 14.791], [1.032, 1.044, 20.757], [7.74, 8.252, 17.088], [0.845, 1.002, 16.12], [4.346, 4.83, 18.78], [8.776, 1.432, 14.848], [6.646, 5.708, 18.818], [4.671, 9.707, 12.857]]}, "structure_after_r2SCAN": {"cell_angstrom": [10.5, 10.5, 30.0], "elements": "Si Si Si O O Si O Si O O O O O Si O Si O Si O O O Si O O Si O O O O O Si Si Si O Si Si O Si O O O O Si O Si O O O O O Si Si O O O Si Si O O O Si O O Si O O O O O O O O O O Hf O Hf Hf Hf O O Hf O O O O O O Hf Hf O Hf Hf O O Hf Hf O O Hf Hf Hf O O O Hf O Hf O Hf Hf O O O O O Hf O O Hf O O O O O O O O O O Hf O O O O O Hf O O Hf O O O Hf La O La La Rb O La O La O O O Rb O La O O O", "tags": "011111111000010101011101111100100011001111100111110000000001000010010111211122221121122112212122121221212111221211121122111121211211222121222221111111111111111111", "positions_angstrom": [[6.223, 4.49, 6.772], [6.239, 4.438, 9.858], [8.39, 2.329, 10.613], [6.799, 4.025, 14.408], [0.126, 8.537, 16.916], [1.302, 5.505, 11.017], [1.029, 4.914, 9.522], [0.748, 7.782, 15.672], [0.092, 5.394, 12.026], [4.187, 0.811, 6.121], [7.568, 8.087, 6.223], [6.368, 3.982, 8.3], [7.666, 4.291, 6.024], [4.109, 9.459, 11.343], [9.73, 7.758, 7.704], [6.532, 3.021, 15.72], [4.166, 2.169, 8.316], [9.256, 0.901, 13.337], [9.373, 4.705, 7.958], [8.497, 1.652, 9.056], [7.303, 0.807, 10.867], [1.291, 0.191, 14.58], [4.89, 8.663, 6.576], [10.238, 8.692, 11.365], [8.755, 8.535, 12.151], [4.884, 8.214, 10.642], [6.61, 5.964, 10.291], [8.884, 2.059, 12.228], [3.679, 10.112, 8.415], [10.27, 10.38, 7.432], [7.598, 0.329, 9.328], [9.988, 9.17, 8.446], [6.169, 7.696, 7.032], [6.127, 0.39, 8.597], [6.354, 7.57, 10.23], [4.114, 4.361, 11.791], [9.416, 6.224, 5.675], [9.2, 7.764, 6.169], [9.705, 3.319, 10.292], [4.373, 2.934, 12.51], [0.37, 0.668, 13.317], [1.752, 7.038, 10.738], [1.201, 8.535, 10.631], [8.571, 9.499, 9.123], [10.389, 3.931, 8.971], [7.486, 8.322, 11.108], [10.418, 6.465, 15.156], [7.145, 3.424, 10.77], [2.534, 4.641, 11.62], [8.531, 9.995, 12.904], [9.216, 4.729, 6.328], [3.746, 9.859, 6.795], [6.428, 7.874, 8.656], [5.076, 3.48, 6.166], [2.205, 9.547, 6.254], [0.645, 10.102, 6.099], [0.906, 2.618, 6.429], [0.977, 9.071, 9.066], [0.717, 1.18, 5.627], [4.694, 4.251, 10.27], [3.995, 2.358, 6.695], [5.842, 6.102, 6.734], [2.51, 2.918, 6.303], [4.596, 0.791, 9.078], [4.407, 0.508, 10.667], [0.59, 2.769, 8.049], [10.373, 3.712, 5.752], [2.466, 9.388, 11.27], [10.183, 8.895, 5.403], [8.654, 7.351, 13.189], [7.801, 3.037, 16.694], [4.837, 5.535, 12.631], [9.804, 4.599, 22.57], [4.821, 3.028, 19.981], [1.481, 4.956, 15.589], [5.22, 6.842, 15.279], [1.055, 0.464, 22.863], [6.304, 8.372, 23.96], [2.8, 3.126, 23.962], [6.304, 9.846, 22.571], [7.771, 2.98, 19.635], [9.751, 2.384, 16.413], [6.303, 1.874, 22.377], [10.081, 3.821, 19.99], [8.059, 8.317, 19.989], [4.552, 1.829, 24.335], [1.053, 1.834, 24.335], [4.577, 0.51, 20.676], [6.349, 1.679, 20.16], [9.803, 3.128, 23.962], [2.805, 9.849, 22.577], [9.709, 7.341, 20.339], [6.3, 3.125, 23.962], [3.024, 9.056, 19.354], [1.054, 7.082, 24.336], [9.806, 8.377, 23.964], [4.636, 9.967, 18.603], [2.804, 1.876, 22.377], [9.906, 1.391, 18.23], [4.553, 0.462, 22.862], [4.551, 5.711, 22.856], [9.642, 1.915, 20.207], [6.306, 7.123, 22.373], [2.837, 0.543, 14.327], [8.049, 1.83, 24.334], [4.978, 5.102, 14.573], [5.836, 1.658, 15.153], [3.006, 1.97, 20.267], [8.054, 7.08, 24.329], [1.053, 5.716, 22.86], [6.474, 7.093, 20.14], [1.049, 4.276, 24.389], [8.12, 5.779, 20.721], [6.099, 0.81, 18.43], [5.216, 3.803, 16.38], [4.552, 4.271, 24.383], [8.428, 4.68, 18.861], [1.019, 5.998, 20.754], [9.809, 1.879, 22.379], [2.804, 8.375, 23.962], [2.364, 3.721, 19.782], [4.104, 9.963, 16.646], [0.746, 8.537, 20.144], [8.097, 0.704, 20.779], [8.052, 4.272, 24.385], [9.819, 6.231, 18.692], [9.806, 9.849, 22.576], [4.502, 6.299, 20.603], [10.023, 4.122, 17.45], [6.302, 4.596, 22.57], [2.562, 7.375, 20.272], [5.625, 8.302, 18.816], [4.555, 7.078, 24.329], [2.802, 7.126, 22.375], [9.814, 7.128, 22.376], [2.48, 6.277, 18.634], [8.052, 5.711, 22.858], [2.202, 7.01, 15.792], [2.8, 4.599, 22.574], [8.053, 0.461, 22.862], [4.556, 9.519, 24.387], [8.052, 9.521, 24.388], [1.056, 9.525, 24.392], [0.982, 4.83, 18.887], [9.07, 5.164, 13.61], [3.022, 1.152, 18.409], [3.5, 1.861, 16.215], [5.881, 1.327, 12.826], [1.751, 1.922, 11.293], [2.17, 4.043, 17.176], [1.065, 10.088, 18.419], [3.096, 4.445, 14.641], [3.844, 8.625, 14.903], [0.087, 3.664, 14.913], [1.185, 9.032, 14.615], [1.046, 1.025, 20.563], [7.78, 8.426, 16.956], [0.89, 0.959, 15.965], [4.364, 4.816, 18.611], [8.782, 1.381, 14.782], [6.67, 5.701, 18.611], [4.723, 9.67, 12.807]]}, "run_times": ["melt and quench of 2 cells with the learned potential PET-MAD, 64 runs (162 atoms): 1,971 to 5,144 s each on 4 vCPUs (AMD EPYC, Intel Xeon).", "r²SCAN relaxation, 126 runs (162 atoms): 99 to 1,410 s each on 16 vCPUs (AMD EPYC, Intel Xeon).", "HSE06 single point, 4 runs (162 atoms): 381 to 1,614 s each on 16 vCPUs (AMD EPYC, Intel Xeon)."]}